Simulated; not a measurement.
{"formula": "InGa3O6", "space_group": "P-1", "property": "doping limits", "method": {"name": "r²SCAN supercells of the charged native defects, at one k-point, corrected for their size, and set against HSE06's band edges", "program": "VASP 6.6.1, with our DFT code for the band edges and the permittivity, and pydefect 0.10.1 for the correction", "known_error": "Where two crystals' limits differed by 0.75 eV or more, the one with the lower value had reached the higher measured carrier density in 26 of 26 p-type pairs, mostly against three oxides, and 36 of 47 n-type ones, and in wide gaps the limits can be too hopeful by 0.7 eV or more."}, "notes": ["The limits are from vacancies of In, Ga and O; interstitial In, Ga and O; the antisites O on Ga, O on In, Ga on O, In on O, Ga on In and In on Ga. Of the sites of O, only three were calculated. Net charges are in brackets, with any spin. With its electrons paired, each is taken at its usual charges, or, if it has none, at growing charges of both signs, up to one that is too great for it, and beyond 4 only as far as its ions' full charges lead. Unpaired electrons are tried where one of those states has a level for them. A listed state needn't be the defect's stable one anywhere in the gap, and at a high charge may include carriers that the host traps beside it. The supercell has 80 atoms, and its images lie 9.7 Å apart. There, at one mean-value k-point, away from Γ, VASP relaxed 147 defect structures with PBEsol, and then, with r²SCAN, each defect's best at each charge that it held. A relaxation stops, often at its first step in the second functional, once it is predicted to gain under 4 meV more in the first or 8 meV in the second, and that gain is counted. One that runs out of steps may have up to 50 meV left. The size correction (after Kumagai and Oba) uses a static permittivity of 9.4 to 12.1 by axis.", "A limit is the Fermi level at which the first of these native defects costs nothing, and says nothing of whether a dopant dissolves or is shallow.", "The remaining notes are on the crystal's structure and ground state.", "The gap in r²SCAN is typically 20 to 30% too narrow, by our tests."], "caution": "Some of these results are doubtful; see the notes after them.", "values": {"host_band_gap_eV": 3.76, "p_type_limit_above_valence_band_eV": 0.97, "n_type_limit_below_conduction_band_eV": null, "growth_for_these_limits": "the best for each doping"}, "structure": {"cell": {"a": 6.289, "b": 6.498, "c": 6.677, "alpha": 72, "beta": 61.95, "gamma": 75.79}, "sites": [["In", "2i", 0.0768, 0.3118, 0.195], ["Ga", "2i", 0.1081, 0.1729, 0.7089], ["Ga", "2i", 0.4052, 0.8117, 0.2941], ["Ga", "2i", 0.4222, 0.6883, 0.8169], ["O", "2i", 0.0628, 0.6664, 0.0614], ["O", "2i", 0.1295, 0.9665, 0.2635], ["O", "2i", 0.2392, 0.3233, 0.4042], ["O", "2i", 0.3013, 0.6778, 0.6035], ["O", "2i", 0.3683, 0.0101, 0.7688], ["O", "2i", 0.4555, 0.3527, 0.9321]], "relaxed_in": "r²SCAN", "starting_structure": "an ordered model of a disordered alloy, made by putting other elements into a structure from the Materials Project or the Crystallography Open Database and relaxing it with the learned potential PET-OMat"}, "ground_state": {"method": "r²SCAN", "program": "our DFT code", "energy_above_hull_meV_per_atom": 12, "magnetic_order": "none"}, "notes_on_the_results": {"notes": ["Aligned by the mean electrostatic potential, HSE06's valence-band top lies 0.84 eV below r²SCAN's, and its conduction-band bottom 0.29 eV above r²SCAN's, whose gap is 2.63 eV with the supercell's settings. The chemical potentials are bounded by the crystal's competing phases, calculated in our DFT code with r²SCAN at 0 K, and by O₂ at 1000 K and 1 bar, with free energies from CODATA and the NIST-JANAF tables. Any lower form of its own formula is ignored. These energies put the crystal 12 meV per atom above its competing phases of other formulas, which is within the functional's error, so it is taken as level with them, which narrows the chemical potentials' range or fixes them.", "p-type limit: 0.97 eV, counted from the valence-band top into the gap. With the Fermi level there, interstitial Ga (3+) costs nothing. This is with chemical potentials, counted from the elements at 0 K, of −2.99 eV for In, −3.57 eV for Ga and −1.10 eV for O, in equilibrium with O₂ gas at 1000 K and 1 bar, solid Ga₂O₃ from the Materials Project and solid InGaO₃ from the Materials Project.", "In that growth, with the Fermi level at the valence-band top, the formation energies, in the order in which the donors would pin it, are −2.92 eV for interstitial Ga (3+), −1.90 eV for the O vacancy (2+), −3.36 eV for Ga on O (5+), −1.46 eV for interstitial In (3+), −2.29 eV for In on O (5+), −1.71 eV for In on O (4+, spin 1/2), −1.33 eV for Ga on O (4+, spin 1/2), −0.89 eV for In on O (3+), −0.49 eV for Ga on O (3+), 0.72 eV for interstitial Ga (2+, spin 1/2), 1.67 eV for interstitial In (2+, spin 1/2), 2.70 eV for Ga on O (2+, spin 1/2), 4.66 eV for O on Ga (2+, spin 1/2), 4.66 eV for interstitial Ga (+), 4.86 eV for interstitial In (+), 5.35 eV for O on Ga (+, spin 1), 5.90 eV for Ga on O (+), 6.44 eV for O on In (+) and 6.65 eV for In on O (+). Interstitial Ga (3+) has 4 O at 1.82 to 1.89 Å, and 2 Ga atoms have moved 0.7 to 0.8 Å away from it.", "n-type limit: not settled, since a calculation gave no energy for interstitial O (2−), which might pin first. The structures that did settle put it at −1.36 eV or more, counted from the conduction-band bottom into the gap. Only with the Fermi level at that value would the In vacancy (3−) cost nothing. This is with chemical potentials, counted from the elements at 0 K, of 0.00 eV for In, −0.58 eV for Ga and −3.09 eV for O, in equilibrium with elemental In, solid Ga₂O₃ from the Materials Project and solid InGaO₃ from the Materials Project.", "In that growth, with the Fermi level at the conduction-band bottom, the formation energies, in the order in which the acceptors would pin it, are 4.08 eV for the In vacancy (3−), 4.11 eV for the Ga vacancy (3−), 9.00 eV for O on Ga (5−), 9.23 eV for O on In (5−), 9.10 eV for O on In (4−, spin 1/2), 9.36 eV for O on Ga (4−, spin 1/2), 7.47 eV for Ga on O (3−), 5.40 eV for the Ga vacancy (2−, spin 1/2), 5.48 eV for the In vacancy (2−, spin 1/2), 8.39 eV for In on O (3−), 8.86 eV for O on In (3−), 8.97 eV for O on Ga (3−), 6.35 eV for Ga on O (2−, spin 1/2), 7.12 eV for In on O (2−, spin 1/2), 9.07 eV for O on In (2−, spin 1/2), 9.64 eV for O on Ga (2−, spin 1/2), 5.67 eV for Ga on O (−), 6.36 eV for In on O (−), 10.29 eV for O on Ga (−) and 10.56 eV for O on In (−). Where a defect costs more at a greater charge, by these energies it never takes that charge with the Fermi level in the gap. Around the In vacancy (3−), its 6 nearest O (at first 2.11 to 2.22 Å away) move by up to 0.2 Å outwards.", "HSE06 often falls short in a gap this wide. DD-RSH-CAM, a hybrid whose exact exchange follows the crystal's screening in r²SCAN, puts the band edges 5.2 eV apart, by our DFT code and without spin–orbit coupling. In oxides that is often 0.5 eV or more too wide. With its edges in place of HSE06's, the same defects would give a p-type limit of 2.13 eV. In our tests on four oxides and nitrides, published n-type limits lay within about 0.2 eV of DD-RSH-CAM's, and three p-type ones between the two hybrids'.", "O on Ga (3+), O on In (3+) and O on In (2+) are left out, since each doesn't hold that charge here, and takes electrons from the valence band or from distant atoms. In on O (2+), Ga on In (2−), Ga on In (−), In on Ga (2−) and In on Ga (−) are left out, since each doesn't hold that charge here, and gives electrons to the conduction band or to distant atoms. Whether a defect holds a charge was tested only in PBEsol or r²SCAN, so a state that is left out might be held with the Fermi level between r²SCAN's band edge and HSE06's. A hole or an electron in a wide orbital that is made of a band's own states is taken to move with that band's edge from r²SCAN to HSE06. The formation energies above include that change, which is 0.59 eV for interstitial Ga (+) and 0.29 eV for interstitial Ga (2+, spin 1/2)."]}, "run_times": {"this_property": ["Our DFT code, r²SCAN single point (20 atoms, 48 k-points): 10 s on 4 vCPUs (AMD EPYC).", "Our DFT code, HSE06 single point with band energies (20 atoms, 48 k-points, bands at 3 k-points): 2.9 min on 16 vCPUs (AMD EPYC).", "Our DFT code, r²SCAN single point with band energies (20 atoms, 100 k-points, bands at 4 k-points): 9 s on 16 vCPUs (AMD EPYC).", "Our DFT code, r²SCAN DFPT Γ-point phonons, permittivity and Born charges with their ground state (20 atoms, 80 k-points, 80-point k-mesh for the density and further k-points of its own for the field's response): 2.5 min on 16 vCPUs (AMD EPYC).", "pydefect, finite-size charge corrections, 186 runs: 2 to 3 s each on 4 vCPUs, summing to 7.4 min.", "Our DFT code, r²SCAN DFPT permittivity and Born charges with their ground state (20 atoms, 80 k-points, 80-point k-mesh for the density and further k-points of its own for the field's response): 96 s on 16 vCPUs (AMD EPYC).", "Our DFT code, RPA@r²SCAN dielectric matrix at one q-point with its ground state (20 atoms, 4 k-points, 949 empty bands, 150 eV screening cutoff): 23 s on 16 vCPUs (AMD EPYC).", "Our DFT code, DD-RSH-CAM single point (20 atoms, 48 k-points): 2.4 min on 16 vCPUs (AMD EPYC).", "Our DFT code, DD-RSH-CAM's screened stand-in single point with band energies (20 atoms, 48 k-points, bands at 3 k-points): 2.6 min on 16 vCPUs (AMD EPYC).", "Its runs, timed or not, include those on the perfect crystal, and any on an element, but not those behind its hull of competing phases."]}}